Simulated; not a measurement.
{"formula": "Mg2OSe", "space_group": "Pmmn", "property": "point defect", "of": {"defect": "Se vacancy"}, "method": {"name": "HSE06 supercell at one k-point, with the atoms held where r²SCAN left them after a search in PBEsol, and corrected for its size", "program": "VASP 6.6.1, with our DFT code for the band gap and the permittivities, and pydefect 0.10.1 for the correction", "known_error": "Seven anion vacancies' levels were 0.5 eV from measured ones on average."}, "notes": ["Charges from +2 to −4 were calculated, in a supercell of 64 atoms whose images lie 10.9 Å apart. There, at one mean-value k-point, away from Γ, VASP relaxed 21 defect structures with PBEsol, and then, with r²SCAN, the best at each charge that the defect held. A relaxation stops, often at its first step in the second functional, once it is predicted to gain under 4 meV more in the first or 8 meV in the second, and that gain is counted. One that runs out of steps may have up to 50 meV left. The size correction (after Kumagai and Oba) uses a static permittivity of 12.6 to 15.2 by axis.", "Only the nearest neighbours are listed, so longer bonds may be left out.", "The remaining notes are on the crystal's structure and ground state.", "The gap in r²SCAN is typically 20 to 30% too narrow, by our tests."], "caution": "Some of these results are doubtful; see the notes after them.", "values": {"host_band_gap_eV": 3.57, "stable_charges": [2, 1, 0, -2], "further_charges_may_be_stable": true, "transition_levels": [{"charges": "+2/+1", "above_valence_band_eV": 1.72, "below_conduction_band_eV": 1.85}, {"charges": "+1/0", "above_valence_band_eV": 2.24, "below_conduction_band_eV": 1.33}, {"charges": "0/-2", "above_valence_band_eV": 3.46, "below_conduction_band_eV": 0.11}]}, "structure": {"origin_choice": 2, "cell": {"a": 3.684, "b": 4.047, "c": 8.092}, "sites": [["Mg", "2a", 0.25, 0.25, 0.1697], ["Mg", "2b", 0.25, 0.75, 0.4538], ["O", "2a", 0.25, 0.25, 0.4237], ["Se", "2a", 0.25, 0.25, 0.8339]], "relaxed_in": "r²SCAN", "starting_structure": "a calculated one from the Alexandria database"}, "ground_state": {"method": "r²SCAN", "program": "our DFT code", "energy_above_hull_meV_per_atom": 71, "magnetic_order": "none"}, "notes_on_the_results": {"notes": ["VASP then ran HSE06 on five of the defect's structures and on the perfect cell, with the atoms held. Those are the states that were stable in r²SCAN or might become so, and the hybrid hasn't tested any other charge. The valence-band top is the perfect cell's highest level, moved by r²SCAN's step from its k-point to the true top, and the gap of 3.6 eV is HSE06's by our DFT code.", "As the Fermi level rises through the gap, the defect's charge goes from +2 to +1, then 0, then −2. (+2/+1) lies 1.72 eV above the valence-band top and 1.85 eV below the conduction-band bottom. (+1/0) lies 2.24 eV above the valence-band top and 1.33 eV below the conduction-band bottom. (0/−2) lies 3.46 eV above the valence-band top and 0.11 eV below the conduction-band bottom. It takes more than one electron at once, but there the charge −1 lies 0.08 eV higher, so near that a negative U isn't shown.", "Counting from the valence-band top, the study from r²SCAN's energies, in the same gap, has (+2/+1) at 1.72 eV; (+1/0) at 2.31 eV; (0/−1) at 3.56 eV.", "At a charge of +2, its 7 nearest Mg (at first 2.72 to 2.97 Å away) move about 0.15 Å outwards. At a charge of +1, with one unpaired electron, its 7 nearest Mg (at first 2.72 to 2.97 Å away) move about 0.05 Å outwards. At a charge of 0, its 7 nearest Mg (at first 2.72 to 2.97 Å away) move about 0.05 Å inwards. At a charge of −2, one Mg atom nearby moves 1.6 Å towards the site, and then has 4 Mg at 2.91 Å and 4 Se at 3.14 to 3.19 Å.", "That near the conduction-band bottom, and at so high a charge, (0/−2) may not lie in the gap at all, given the error of the correction for the cell's size.", "HSE06 often makes so wide a gap too narrow, by a few tenths of an eV or, in the widest, by over 2 eV, so levels may lie further from one edge or both than is given, and one just inside the true gap may be missed."]}, "run_times": {"this_property": ["Our DFT code, r²SCAN single point (8 atoms, 72 k-points): 5 s on 4 vCPUs (Intel Xeon 6975P-C).", "Our DFT code, HSE06 single point with band energies (8 atoms, 75 k-points, bands at 3 k-points): 28 s on 16 vCPUs (Intel Xeon).", "Our DFT code, r²SCAN single point with band energies (8 atoms, 160 k-points, bands at 4 k-points): 5 s on 4 vCPUs (AMD EPYC 9R45).", "Our DFT code, r²SCAN DFPT Γ-point phonons, permittivity and Born charges with their ground state (8 atoms, 72 k-points, 500-point k-mesh for the density and further k-points of its own for the field's response): 26 s on 16 vCPUs (AMD EPYC).", "pydefect, finite-size charge corrections, 30 runs: 2 to 4 s each on 4 vCPUs, summing to 81 s.", "Its runs, timed or not, include those on the perfect crystal, and the semilocal search for the defect's structures."]}}